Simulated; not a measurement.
{"formula": "LaTiNbIr2", "space_group": "I-4m2", "property": "plasma frequency and Fermi velocity", "method": {"name": "r²SCAN", "program": "The DFT code and BoltzTraP2 26.3.1", "known_error": "In our tests on 28 metals, its plasma frequencies missed the measured ones by 13% in the median and were mostly too high, most of all in the magnets Fe and FeSn, at 1.7 and 2.6 times the measured."}, "notes": ["BoltzTraP2 interpolated the bands from 1224 irreducible k-points. The sums over the Fermi surface are at 300 K, without spin–orbit coupling. The plasma frequency is Drude's, unscreened. All electrons are taken to have one mean free path λ, which isn't calculated. Correlations that make electrons heavier are left out."], "structure": {"cell": {"a": 4.409, "c": 10.61}, "sites": [["La", "2a", 0, 0, 0], ["Ti", "2c", 0, 0.5, 0.25], ["Nb", "2d", 0, 0.5, 0.75], ["Ir", "4e", 0, 0, 0.3742]], "relaxed_in": "r²SCAN", "starting_structure": "a calculated one from the Alexandria database"}, "values": {"plasma_frequency_eV": 3.79, "rms_fermi_velocity_1e5_m_per_s": 4.52, "resistivity_times_mean_free_path_1e-16_ohm_m2": 16.0, "lowest_plasma_frequency_eV": 2.51, "highest_plasma_frequency_eV": 4.29, "resistivity_times_mean_free_path_along_best_axis_1e-16_ohm_m2": 12.7, "resistivity_times_mean_free_path_along_worst_axis_1e-16_ohm_m2": 32.4}, "ground_state": {"method": "r²SCAN", "program": "dft", "energy_above_hull_meV_per_atom": 0, "magnetic_order": "none"}, "notes_on_the_results": {"notes": ["The plasma frequency is 4.29 eV in the ab plane and 2.51 along c, with a root mean square of 3.79. On their own k-mesh, these sums have 0.56 states per eV and atom at the Fermi level.", "The resistivity times λ is 12.7 × 10⁻¹⁶ Ω m² in the ab plane and 32.4 along c, with a harmonic mean of 16.0."]}, "run_times": {"this_property": ["r²SCAN single point with band energies, 5 runs (5 atoms, 512 k-points): from 17 s (bands at 89 k-points) to 36 s (bands at 320 k-points) on 4 vCPUs (AMD EPYC), summing to 2.3 min.", "r²SCAN single point with band energies, 2 runs (5 atoms, 512 k-points): 15 s (bands at 444 k-points) and 21 s (bands at 1,224 k-points) on 16 vCPUs (AMD EPYC).", "BoltzTraP2, band interpolation and Boltzmann transport, 4 runs (5 atoms, 4 bands): from 4 s (180 irreducible k-points) to 13 s (1,224 irreducible k-points) on 4 vCPUs (AMD EPYC), summing to 27 s.", "Together these used 21 vCPU-minutes."]}}